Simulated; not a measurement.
{"formula": "Mg6GeO8", "space_group": "Fm-3m", "property": "Seebeck coefficient against doping and temperature", "of": {"carriers": "electrons"}, "method": {"name": "Boltzmann equation at a constant relaxation time, on HSE06's bands with spin–orbit coupling, as our own script fitted them to its levels and r²SCAN's", "program": "The DFT code and BoltzTraP2 26.3.1"}, "notes": ["BoltzTraP2 interpolated the bands from 76 k-points that symmetry leaves distinct, and misses further points near the edges by about 2 meV.", "Each mass is that of one parabolic band with as many electrons and the same conductivity or Seebeck coefficient.", "While one sign of carrier conducts, the coefficient depends on how the relaxation time changes with energy, and not on its length. The second set of values has scattering in proportion to the density of states, which in doped crystals missed measurements by more, nearly always falling short, and sometimes had the wrong sign.", "The highest power factor is sought among the dopings of 10¹⁷ to 10²¹ per cm³ that give the coefficient the carriers' own sign, and leave the Fermi level within 0.5 eV of the gap.", "Doping only moves the Fermi level in the static crystal's bands, which is crude at 10²¹ per cm³. Phonon drag and polarons are left out, and whether the crystal can be so doped or so heated isn't calculated.", "The remaining notes are on the crystal's structure and ground state.", "The gap in r²SCAN is typically 20 to 30% too narrow, by our tests."], "caution": "Some of these results are doubtful; see the notes after them.", "structure": {"cell": {"a": 8.386}, "sites": [["Mg", "24d", 0, 0.25, 0.25], ["Ge", "4a", 0, 0, 0], ["O", "8c", 0.25, 0.25, 0.25], ["O", "24e", 0.2274, 0, 0]], "relaxed_in": "r²SCAN", "starting_structure": "a calculated one from the Alexandria database"}, "values": {"net_doping_per_cm3": [1e+18, 1e+19, 1e+20, 1e+21], "seebeck_coefficient_microvolt_per_K": {"300 K": [-366, -179, -51, null], "600 K": [-455, -261, -97, null], "900 K": [-508, -312, -135, null]}, "seebeck_coefficient_with_scattering_by_density_of_states_microvolt_per_K": {"300 K": [-316, -139, -32, null], "600 K": [-407, -216, -65, null], "900 K": [-459, -264, -95, null]}, "conductivity_over_relaxation_time_1e18_per_ohm_m_s": {"300 K": [0.075, 0.75, 7.2, null], "600 K": [0.074, 0.73, 7.1, null], "900 K": [0.072, 0.72, 6.9, null]}, "fermi_level_above_the_conduction_band_bottom_eV": {"300 K": [-0.04, 0.03, 0.21, null], "600 K": [-0.14, -0.01, 0.19, null], "900 K": [-0.26, -0.08, 0.17, null]}, "conductivity_mass_in_electron_masses": {"300 K": [0.37, 0.38, 0.39, null], "600 K": [0.38, 0.38, 0.4, null], "900 K": [0.39, 0.39, 0.41, null]}, "seebeck_mass_in_electron_masses": {"300 K": [0.37, 0.37, 0.37, null], "600 K": [0.37, 0.37, 0.37, null], "900 K": [0.37, 0.37, 0.38, null]}, "highest_power_factor_over_relaxation_time_1e10_W_per_m_K2_s": {"300 K": 2.5, "600 K": 7.0, "900 K": 13}, "doping_at_that_power_factor_per_cm3": {"300 K": 2e+19, "600 K": 5e+19, "900 K": 1e+20}, "seebeck_coefficient_at_that_power_factor_microvolt_per_K": {"300 K": -129, "600 K": -137, "900 K": -135}, "gap_of_these_bands_eV": 6.17}, "ground_state": {"method": "r²SCAN", "program": "dft", "energy_above_hull_meV_per_atom": 11, "magnetic_order": "none"}, "notes_on_the_results": {"notes": ["The bands are r²SCAN's, corrected by a fit to HSE06's own levels at 34 k-points. Near the edges the fit misses a point that is left out of it by about 7 meV, on average.", "The bands have a gap of 6.17 eV, against a gap of 5.14 eV in r²SCAN with spin–orbit coupling.", "Within 0.3 eV of their bottom, the conduction bands have minima at Γ (one valley).", "A null Seebeck coefficient at one doping is where the Fermi level would lie over 0.5 eV beyond the gap, which wasn't calculated."], "on_the_method": {"known_error": "In our only tests with gaps over 1 eV in r²SCAN, on three oxides and TiCoSb, whose gaps reach 2.2 eV, it fell short of all 14 measured coefficients, typically by a third."}}, "run_times": {"this_property": ["r²SCAN+SOC single point with band energies, 2 runs (15 atoms, 4×4×4 k-mesh): 10 s (bands at 20 k-points) and 17 s (bands at 70 k-points) on 16 vCPUs (AMD EPYC).", "r²SCAN+SOC single point with band energies, 2 runs (15 atoms, 4×4×4 k-mesh): 12 s (bands at 10 k-points) and 14 s (bands at 4 k-points) on 4 vCPUs (AMD EPYC).", "Gaussian-process model of a hybrid's correction to the bands, 3 runs: 1 s each on 4 vCPUs (AMD EPYC), summing to 3 s.", "HSE06+SOC single point with band energies, 2 runs (15 atoms, 3×3×3 k-mesh, light settings): 69 s (bands at 12 k-points) and 85 s (bands at 18 k-points) on 16 vCPUs (AMD EPYC).", "BoltzTraP2, band interpolation and Boltzmann transport (15 atoms, 12 bands, 76 irreducible k-points): 5 s on 4 vCPUs (AMD EPYC).", "BoltzTraP2, band interpolation and search for valleys (15 atoms, 12 bands, 76 irreducible k-points): 2 s on 4 vCPUs (AMD EPYC).", "Together these used 51 vCPU-minutes."]}}